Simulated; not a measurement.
{"material": "Zn0.67Mg0.33O with S on 8.33% of the anion sites, stress-free", "wanted": "its permittivity, stiffness and piezoelectric constants", "series": ["Zn0.67Mg0.33O with n S on anion sites, in a cell of 48 formula units, stress-free: the number n changes"], "method": "Plane-wave PAW DFT in our DFT code, at 0 K, in a neutral periodic cell of 48 formula units, Zn32Mg16O44S4, with a smooth cutoff centred at 570 eV (510 in HSE06). Structures were searched with the learned potential PET-MAD, and relaxed on the forces of r²SCAN+rVV10. The cations are in one fixed quasi-random arrangement. Vacancies and guest anions are on the lowest sites that a search of the stress-free phase found. The cell's a and c are relaxed, and it keeps its hexagonal shape. Values in r²SCAN, PBEsol, LDA and HSE06 are each relaxed again in that functional, on its own lattice. Gaps are between the last filled and the first empty level on four k-points that include Γ, after a search for lower electronic states. Optical permittivities and Born charges are by perturbation theory, on k-points that our DFT code refines. The ions' harmonic response, the stiffness and the Berry phases are by finite differences on a shifted 2×2×2 k-mesh, and in HSE06 on those four points.", "definitions": "Permittivities are relative and at fixed strain, stiffnesses are at fixed field, and piezoelectric constants are the proper ones. All are those of one domain, with no part from moving walls, hopping defects or a change of phase. Axis 3 is c, from a cation to the anion that it bonds along c, and the tensors are averaged about it. d33f = e33/C33 and e31f = e31 − e33·C13/C33 are a clamped film's, kt² = e33²/(e33² + ε₀·ε33·C33), and the sound speed is the longitudinal one at open circuit. The effective polar frequency is that at which one vibration with all the Born charges' strength would give the ions' part of the permittivity. The shifts are means along axis 3, for a field or a strain along it, and linearity is tested only there. Coordinations are Hoppe's effective ones.", "known_errors": ["Mean errors of r²SCAN+rVV10 against measurements at room temperature, with marks that were set beforehand: undoped wurtzites' stiffness, 5% on 15 values (mark 10%); undoped wurtzites' piezoelectric constants, 17% on 6 values (mark 20%); undoped wurtzites' static permittivity, 8% on 5 values (mark 15%); d33 in wurtzite alloys other than AlScN, 57% on 4 values (mark 30%), which misses; their gain in d33, 37% on 6 changes with doping (mark 50%); wurtzites' optical permittivity, 12% on 11 values (mark 10%) and 37% on 5 changes with doping (mark 50%), which misses.", "For ZnO and its alloys alone, the sizes were off by these amounts: static permittivity +12 to +18% (2 values); constants e +9 to +43% (3 values); constants d +71 to +122% (2 values); stiffness −19 to +14% (5 values); optical permittivity +13 to +20% (7 values).", "Most alloys' measured values are films' or resonators', and laboratories differ by up to about half, so that error may not all be the method's. Strained films, GaN's piezoelectric constants and hosts other than AlN, GaN and ZnO weren't checked against measurements.", "Against denser k-meshes, in three alloys, the semilocal permittivities, stiffnesses and e33 moved by 0.2% at most, and the shears' e by under 2%.", "In 8 polar cells VASP, along our DFT code's patterns of shifts, differed on average by 12.6% in the ions' part of ε33, 1.2% in e33 and 0.3% in C33.", "In 12 nitride alloys, the standard deviation between two or three quasi-random arrangements was 0 to 8% in e33, 1 to 12% in d33f and 0 to 5% in ε33."], "phases": {"wurtzite": {"static_permittivity_33": {"r²SCAN+rVV10": 8.62, "r²SCAN": 8.71, "PBEsol": 9.41, "LDA": 8.92, "HSE06": 8.49}, "static_permittivity_11": {"r²SCAN+rVV10": 7.56, "r²SCAN": 7.64, "PBEsol": 8.27, "LDA": 7.88, "HSE06": 7.38}, "optical_permittivity_33": {"r²SCAN+rVV10": 3.95, "r²SCAN": 3.92, "PBEsol": 4.43, "LDA": 4.35, "HSE06": 3.61}, "optical_permittivity_11": {"r²SCAN+rVV10": 3.84, "r²SCAN": 3.81, "PBEsol": 4.29, "LDA": 4.22, "HSE06": 3.52}, "e33_C_per_m2": {"r²SCAN+rVV10": 1.37, "r²SCAN": 1.31, "PBEsol": 1.32, "LDA": 1.39, "HSE06": 1.25}, "e31_C_per_m2": {"r²SCAN+rVV10": -0.6, "r²SCAN": -0.58, "PBEsol": -0.59, "LDA": -0.62, "HSE06": -0.54}, "e15_C_per_m2": {"r²SCAN+rVV10": -0.46, "r²SCAN": -0.44, "PBEsol": -0.45, "LDA": -0.47, "HSE06": -0.41}, "d33_pm_per_V": {"r²SCAN+rVV10": 13.9, "r²SCAN": 12.9, "PBEsol": 13.8, "LDA": 13.8, "HSE06": 11.6}, "d31_pm_per_V": {"r²SCAN+rVV10": -6.5, "r²SCAN": -6.0, "PBEsol": -6.5, "LDA": -6.5, "HSE06": -5.3}, "d15_pm_per_V": {"r²SCAN+rVV10": -11.3, "r²SCAN": -10.5, "PBEsol": -11.5, "LDA": -11.8, "HSE06": -9.1}, "d33f_pm_per_V": {"r²SCAN+rVV10": 7.13, "r²SCAN": 6.84, "PBEsol": 7.16, "LDA": 6.95, "HSE06": 6.5}, "e31f_C_per_m2": {"r²SCAN+rVV10": -1.32, "r²SCAN": -1.24, "PBEsol": -1.26, "LDA": -1.35, "HSE06": -1.13}, "thickness_coupling_kt2_percent": {"r²SCAN+rVV10": 11.4, "r²SCAN": 10.4, "PBEsol": 10.2, "LDA": 10.9, "HSE06": 9.7}, "C33_GPa": {"r²SCAN+rVV10": 193, "r²SCAN": 192, "PBEsol": 184, "LDA": 200, "HSE06": 192}, "C11_GPa": {"r²SCAN+rVV10": 196, "r²SCAN": 195, "PBEsol": 186, "LDA": 201, "HSE06": 196}, "C12_GPa": {"r²SCAN+rVV10": 114, "r²SCAN": 109, "PBEsol": 106, "LDA": 118, "HSE06": 105}, "C13_GPa": {"r²SCAN+rVV10": 101, "r²SCAN": 97, "PBEsol": 95, "LDA": 105, "HSE06": 92}, "C44_GPa": {"r²SCAN+rVV10": 41, "r²SCAN": 42, "PBEsol": 39, "LDA": 40, "HSE06": 45}, "sound_speed_along_c_km_per_s": {"r²SCAN+rVV10": 6.81, "r²SCAN": 6.79, "PBEsol": 6.64, "LDA": 6.82, "HSE06": 6.78}, "gap_eV": {"r²SCAN+rVV10": 2.02, "r²SCAN": 2.06, "PBEsol": 1.46, "LDA": 1.55, "HSE06": 3.09}, "lattice_constants_A": {"r²SCAN+rVV10": [3.282, 5.244], "r²SCAN": [3.291, 5.26], "PBEsol": [3.287, 5.261], "LDA": [3.247, 5.2], "HSE06": [3.3, 5.269]}, "what_explains_them_in_r²SCAN+rVV10": {"c_over_a": 1.598, "mean_u": 0.3821, "least_and_most_buckling_of_a_column_A": [0.31, 0.67], "volume_per_cation_site_A3": 24.45, "density_g_per_cm3": 4.687, "by_element": {"Zn": {"coordination": 3.8, "bond_A": 1.99, "bader_charge_e": 1.24, "born_charge_11_33_e": [2.0, 2.07], "shift_against_O_pm_per_MV_per_cm": 0.32, "shift_against_O_pm_per_percent_of_strain": 1.25}, "Mg": {"coordination": 4.0, "bond_A": 1.972, "bader_charge_e": 1.74, "born_charge_11_33_e": [1.93, 2.02], "shift_against_O_pm_per_MV_per_cm": 0.28, "shift_against_O_pm_per_percent_of_strain": 1.47}, "S": {"coordination": 4.0, "bond_A": 2.27, "bader_charge_e": -1.02, "born_charge_11_33_e": [-1.45, -1.71], "shift_against_O_pm_per_MV_per_cm": 0.06, "shift_against_O_pm_per_percent_of_strain": -0.39}, "O": {"coordination": 4.0, "bond_A": 1.976, "bader_charge_e": -1.44, "born_charge_11_33_e": [-2.02, -2.08]}}, "vacancies'_and_guest_anions'_sites": [{"what": "S", "bonded_sites": ["Zn", "Zn", "Zn", "Zn"]}, {"what": "S", "bonded_sites": ["Zn", "Zn", "Zn", "Zn"]}, {"what": "S", "bonded_sites": ["Zn", "Zn", "Zn", "Zn"]}, {"what": "S", "bonded_sites": ["Zn", "Zn", "Zn", "Zn"]}], "effective_polar_frequency_11_33_per_cm": [426, 393], "ions'_part_of_the_permittivity_33": {"linear": 4.67, "between fields of ±1 MV/cm": 4.67}, "with_the_ions_clamped": {"e33_C_per_m2": -0.47, "C33_GPa": 282}, "ions'_part_of_e33_C_per_m2": {"linear": 1.84, "between strains of ±0.5%": 1.84}}}}, "changes": {"from": "ZnO with Mg on 33.3% of the cation sites, stress-free", "the wurtzite phase's static permittivity along c": {"r²SCAN+rVV10": 0.4, "r²SCAN": 0.39, "PBEsol": 0.39, "LDA": 0.43, "HSE06": 0.43, "methods_agree_on_the_sign": "yes"}, "the wurtzite phase's e33, in C/m²": {"r²SCAN+rVV10": -0.08, "r²SCAN": -0.08, "PBEsol": -0.06, "LDA": -0.06, "HSE06": -0.06, "methods_agree_on_the_sign": "yes"}, "the wurtzite phase's d33 with its plane clamped, in pm/V": {"r²SCAN+rVV10": -0.22, "r²SCAN": -0.2, "PBEsol": -0.1, "LDA": -0.07, "HSE06": -0.15, "methods_agree_on_the_sign": "yes"}, "the wurtzite phase's thickness coupling kt², in %": {"r²SCAN+rVV10": -1.4, "r²SCAN": -1.3, "PBEsol": -1.0, "LDA": -1.0, "HSE06": -1.2, "methods_agree_on_the_sign": "yes"}, "the wurtzite phase's C33, in GPa": {"r²SCAN+rVV10": -4, "r²SCAN": -5, "PBEsol": -6, "LDA": -6, "HSE06": -6, "methods_agree_on_the_sign": "yes"}}, "r²SCAN+rVV10_structure_of_the_wurtzite_phase": {"cell_A": [[9.845, 0.0, 0.0], [0.0, 11.368, 0.0], [0.0, 0.0, 10.488]], "fractional_positions": {"Zn": "0.0000 0.0006 0.9673; 0.1715 0.2474 0.0042; 0.9990 0.1909 0.2514; 0.9986 0.0019 0.4643; 0.1691 0.2572 0.5009; 0.0030 0.1949 0.7519; 0.1914 0.4119 0.7649; 0.9996 0.6699 0.2433; 0.1879 0.9058 0.2547; 0.0036 0.5032 0.4739; 0.0015 0.6895 0.7610; 0.1883 0.9108 0.7528; 0.3351 0.1679 0.2537; 0.5001 0.4110 0.2539; 0.4829 0.2583 0.5113; 0.3405 0.5024 0.0067; 0.4987 0.7494 0.0036; 0.5023 0.9143 0.2535; 0.4978 0.7427 0.5035; 0.4943 0.9085 0.7561; 0.8316 0.2490 0.9950; 0.6670 0.1647 0.2262; 0.6653 0.9751 0.5116; 0.8508 0.2661 0.5102; 0.6642 0.1638 0.7468; 0.8106 0.4167 0.7656; 0.6590 0.5017 0.0060; 0.8091 0.9037 0.2524; 0.6680 0.4965 0.5001; 0.8341 0.7403 0.5016; 0.6631 0.6628 0.7526; 0.8140 0.9073 0.7538", "Mg": "0.1705 0.4210 0.2419; 0.0013 0.5021 0.9956; 0.1692 0.7509 0.0033; 0.1655 0.7513 0.5017; 0.3335 0.0004 0.0053; 0.4980 0.2510 0.9948; 0.3364 0.0000 0.4992; 0.3337 0.1613 0.7527; 0.4997 0.4164 0.7519; 0.3376 0.6649 0.2545; 0.3304 0.5014 0.5017; 0.3345 0.6625 0.7536; 0.6648 0.9978 0.9928; 0.8304 0.4209 0.2408; 0.8306 0.7488 0.0023; 0.6618 0.6629 0.2537", "S": "0.9985 0.0004 0.1882; 0.9988 0.0047 0.6848; 0.0018 0.5006 0.6915; 0.6688 0.1628 0.4419", "O": "0.1730 0.2554 0.1918; 0.0052 0.1779 0.4390; 0.1715 0.4189 0.4303; 0.1785 0.2538 0.6913; 0.0026 0.1749 0.9382; 0.1731 0.4168 0.9524; 0.0009 0.5011 0.1869; 0.1742 0.7437 0.1909; 0.0026 0.6717 0.4329; 0.1738 0.9147 0.4406; 0.1743 0.7491 0.6917; 0.0007 0.6725 0.9488; 0.1743 0.9143 0.9403; 0.3412 0.0014 0.1939; 0.4970 0.2502 0.1826; 0.3290 0.1667 0.4437; 0.4956 0.4197 0.4443; 0.3422 0.0001 0.6878; 0.4954 0.2509 0.7008; 0.3340 0.1634 0.9409; 0.4996 0.4167 0.9395; 0.3390 0.5016 0.1947; 0.5000 0.7484 0.1938; 0.3295 0.6654 0.4433; 0.4967 0.9072 0.4428; 0.3412 0.5004 0.6905; 0.4981 0.7456 0.6935; 0.3330 0.6663 0.9423; 0.4961 0.9147 0.9442; 0.6593 0.9960 0.1801; 0.8307 0.2574 0.1826; 0.8340 0.4224 0.4298; 0.6555 0.9952 0.6990; 0.8262 0.2566 0.6981; 0.6647 0.1652 0.9400; 0.8282 0.4199 0.9519; 0.6609 0.4999 0.1940; 0.8252 0.7411 0.1897; 0.6648 0.6629 0.4424; 0.8293 0.9044 0.4391; 0.6584 0.4996 0.6898; 0.8265 0.7462 0.6918; 0.6647 0.6663 0.9427; 0.8279 0.9117 0.9397"}}, "run_times": ["one phase's search with PET-MAD, and its r²SCAN+rVV10 relaxations in our DFT code, 2 runs (96 atoms): 511 to 903 s each on 8 vCPUs (AMD EPYC, Intel Xeon).", "r²SCAN+rVV10 relaxations and responses to fields and strains, for 1 phase, in our DFT code (96 atoms): 2,759 s on 16 vCPUs (AMD EPYC).", "the phases relaxed again in r²SCAN, in our DFT code, with steps from PET-MAD (96 atoms): 85 s on 8 vCPUs (Intel Xeon).", "r²SCAN relaxations and responses to fields and strains, for 1 phase, in our DFT code (96 atoms): 2,881 s on 16 vCPUs (AMD EPYC).", "the phases relaxed again in PBEsol, in our DFT code, with steps from PET-MAD (96 atoms): 54 s on 8 vCPUs (Intel Xeon).", "PBEsol relaxations and responses to fields and strains, for 1 phase, in our DFT code (96 atoms): 2,284 s on 16 vCPUs (AMD EPYC).", "the phases relaxed again in LDA, in our DFT code, with steps from PET-MAD (96 atoms): 45 s on 8 vCPUs (Intel Xeon).", "LDA relaxations and responses to fields and strains, for 1 phase, in our DFT code (96 atoms): 1,825 s on 16 vCPUs (AMD EPYC).", "HSE06 relaxations and responses to fields and strains, for 1 phase, in our DFT code (96 atoms): 261 s on one H100."]}